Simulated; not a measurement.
{"formula": "Ba2CoPtO6", "space_group": "P-3m1", "property": "magnetic ground state among collinear orders", "method": {"name": "r²SCAN+U (U = 2.3 eV on Co)", "program": "dft", "known_error": "On oxides and halides with a U in our tests, it told rightly whether a magnet has a net moment or is an antiferromagnet in 158 of 184, missed measured ordered moments by 0.3 μB on average, and gave an order to 10 of 11 that really have none. Its competing phases and elements may have used one too. Put on one zero, their energies agreed within 0.13 meV per atom in nine of ten, but about one magnetic run in fifty ended in another state."}, "notes": ["The moments are spins alone, and a site's is that within a sphere whose radius is about 0.4 of its atom's shortest bond.", "The values with spin–orbit coupling rest on a further run, with no atom moved and the spins started along c. All the others leave it out.", "In our tests on oxides, the gap in r²SCAN with a U missed measured ones by 0.5 eV on average, and was about as often too wide as too narrow."], "caution": "Some of these results are doubtful; see the notes after them.", "values": {"magnetic_order": "antiferromagnetic", "kind_of_order_is_decided_in_this_method": true, "net_moment_μB_per_formula_unit": 0.0, "site_moments_μB": {"Co": [1.06, -1.06], "O": [0.03, -0.03]}, "with_spin_orbit": {"sizes_of_spin_moments_μB": {"Co": 1.05}}, "without_it_on_the_same_k_points": {"sizes_of_spin_moments_μB": {"Co": 1.06}}, "list_of_orders": [{"order": "the ground state's order (spins opposed in all of the Co–Co pairs at 5.04 Å and 2/3 at 5.70 Å)", "energy_meV_per_magnetic_atom": -9.0}, {"order": "spins opposed in all of the Co–Co pairs at 5.04 Å and none at 5.70 Å", "energy_meV_per_magnetic_atom": -8.6}, {"order": "spins opposed in none of the Co–Co pairs at 5.04 Å and 2/3 at 5.70 Å", "energy_meV_per_magnetic_atom": -0.4}, {"order": "parallel spins", "energy_meV_per_magnetic_atom": 0}]}, "structure": {"cell": {"a": 5.71, "c": 5.027}, "sites": [["Ba", "2d", "1/3", "2/3", 0.2246], ["Co", "1a", 0, 0, 0], ["Pt", "1b", 0, 0, 0.5], ["O", "6i", 0.1517, 0.8483, 0.7685]], "relaxed_in": "r²SCAN+U (U = 2.3 eV on Co)", "starting_structure": "a calculated one from the Alexandria database"}, "ground_state": {"method": "r²SCAN+U", "program": "dft", "energy_above_hull_meV_per_atom": 20}, "notes_on_the_results": {"notes": ["By their coarse meshes of k-points, the list's energies can be several meV off.", "Spins are opposed in all of the Co–Co pairs at 5.03 Å and in 2/3 at 5.71 Å. The spins form alternating (011) layers, 3.5 Å apart.", "This is the lowest state found from nine collinear starts. The list's distances and energies, per Co, are from rougher runs with fewer k-points, on the structure relaxed from parallel spins. With the two compared states relaxed and with the full k-points, this state lies 9.9 meV per Co below parallel spins. The list leaves out the state without moments, which lies at +174.", "The electrons with a U may settle in several states, and this is the lowest that a search found in this cell."]}}